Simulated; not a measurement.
{"formula": "La2IrAuGa", "space_group": "P2_1/m", "property": "Bader charges", "method": {"name": "r²SCAN, with Bader's analysis of the density", "program": "our DFT code", "known_error": "In our tests on over 100 crystals, our DFT code's and VASP's mean charges of an element differed by 0.01 e in the median, and by about 0.3 e at most, in perchlorates, where our DFT code's match a calculation with all the electrons."}, "notes": ["A Bader charge is not an oxidation state: in a salt it's usually smaller, and in an alloy it also counts how the atoms share the space.", "Our own script averages the atoms' charges, and gives any maximum of the density on a bond between two like atoms of a non-metal or metalloid to those atoms.", "Electrons between the atoms, as in an electride, count as an atom's unless the density has a maximum there.", "The values leave out spin–orbit coupling."], "structure": {"cell": {"a": 7.552, "b": 4.412, "c": 7.743, "beta": 109.91}, "sites": [["La", "2e", 0.1284, 0.25, 0.3551], ["La", "2e", 0.2818, 0.25, 0.953], ["Ir", "2e", 0.8718, 0.25, 0.8944], ["Au", "2e", 0.6677, 0.25, 0.3393], ["Ga", "2e", 0.5468, 0.25, 0.6661]], "relaxed_in": "r²SCAN", "starting_structure": "a calculated one from the Alexandria database"}, "values": {"mean_charges_e": {"La": 1.44, "Ir": -1.53, "Au": -1.42, "Ga": 0.07}, "mean_basin_volumes_Å3": {"La": 22.9, "Ir": 26.1, "Au": 31.2, "Ga": 18.1}}, "ground_state": {"method": "r²SCAN", "program": "our DFT code", "energy_above_hull_meV_per_atom": 73, "magnetic_order": "none"}, "run_times": {"this_property": ["Our DFT code, r²SCAN single point with Bader charges (10 atoms, 384 k-points): 23 s on 16 vCPUs (AMD EPYC)."]}}